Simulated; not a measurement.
{"formula": "GeP", "space_group": "R3m", "property": "lattice thermal conductivity", "of": {"temperature_K": 600}, "method": {"name": "the phonons' Boltzmann equation with three-phonon, four-phonon and isotope scattering but none by electrons, and wave-like tunnelling between branches, on forces from r²SCAN+rVV10", "program": "The DFT code, phono3py 4.13 and FourPhonon 1.3, with our own scripts for the force constants", "known_error": "In our test of r²SCAN+rVV10 near 300 K on 14 crystals of layers or chains, and none of molecules, it was typically a factor of 1.4 from the measured value, and mostly too high. None of those was a metal or a magnet, or held hydrogen."}, "notes": ["The conductivity is a mean over directions, for the perfect lattice as it is at 0 K, whether or not that survives to this temperature.", "The force constants were fitted to the forces in 150 randomly displaced supercells, without the long-range forces of Born charges, which need a gap.", "Across weak bonds the value is the least sure: in three layered crystals, other random supercells moved it by 11 to 24%, and the ratio of the best direction to the worst by up to 37%.", "The strongest bonds set the cubic forces' share, which says little of a loosely held atom.", "The carriers' medians are weighted by the heat that each mode carries, and that of the free path needn't be the product of the other two. These medians follow whichever modes still carry the heat, so more scattering can raise them.", "The carriers' speed along a direction is only its part that way, and the figures that name no direction are of the mean.", "Branches are counted from the lowest at each wavevector.", "The phonons' mesh has 3,969 wavevectors, and a listed mode's share of the heat is that of all its equivalent wavevectors together. The modes nearest Γ also stand for the longer waves that the mesh misses, so their shares, and those of the lowest frequencies, depend on the mesh. The four-phonon rates are sampled at random, so the lifetime and share of a mode that is scattered mostly that way can be far off.", "The grains' walls are taken to scatter every phonon. The values by axis within one grain include tunnelling.", "An element's sites are numbered in the order in which the structure lists them.", "The heat capacity and the diffusivity too are the vibrations' alone.", "The supercells' electrons are smeared by 0.2 eV, which weakens any anomaly that comes from the Fermi surface.", "Wavevectors q are in the reciprocal axes of the conventional cell."], "caution": "The crystal's structure or ground state is in some doubt; see the notes after the results.", "values": {"conductivity_W_per_m_K": 22, "conductivity_by_axis_W_per_m_K": {"a": 32, "b": 32, "c": 1.6}, "isotopically_pure_conductivity_W_per_m_K": 24, "conductivity_in_100_nm_grains_W_per_m_K": 11, "conductivity_by_axis_within_one_100_nm_grain_W_per_m_K": {"a": 17, "b": 17, "c": 0.73}, "frequency_below_which_heat_is_carried_in_100_nm_grains_cm-1": {"50%": 98, "90%": 153}, "percent_of_heat_by_the_lowest_three_branches_in_100_nm_grains": 64, "lattice_thermal_diffusivity_mm2_per_s": 12, "isochoric_heat_capacity_MJ_per_m3_K": 1.83, "heat_carriers": {"median_free_path_nm": 73, "median_speed_km_per_s": 2.9, "median_lifetime_ps": 23, "percent_of_heat_capacity_that_carries_half_the_heat": 3.1}, "heat_carriers_along_the_best_direction": {"median_speed_km_per_s": 2.4, "median_lifetime_ps": 23, "percent_of_heat_capacity_that_carries_half_the_heat": 2.1}, "heat_carriers_along_the_worst_direction": {"median_speed_km_per_s": 1.4, "median_lifetime_ps": 72, "percent_of_heat_capacity_that_carries_half_the_heat": 0.1}, "frequency_below_which_heat_is_carried_cm-1": {"50%": 82, "90%": 143}, "percent_of_heat_by_frequency_cm-1": {"0 to 20": 5, "20 to 40": 16, "40 to 60": 14, "60 to 80": 11, "80 to 100": 18, "100 to 120": 15, "120 to 140": 9, "140 to 160": 8, "over 160": 4}, "percent_of_heat_by_branch": {"1": 15, "2": 29, "3": 29, "4": 12, "5": 13, "6": 1, "7 to 12": 1}, "modes_that_carry_the_most_heat": [{"branch": 2, "at": "q = (1/21, 0, 0)", "equivalent_wavevectors": 6, "frequency_cm-1": 20, "speed_km_per_s": 3.8, "lifetime_ps": 280, "percent_of_heat": 2.7}, {"branch": 3, "at": "q = (1/21, 0, 0)", "equivalent_wavevectors": 6, "frequency_cm-1": 32, "speed_km_per_s": 6.2, "lifetime_ps": 73, "percent_of_heat": 1.9}, {"branch": 3, "at": "q = (1/21, 1/21, 1/3)", "equivalent_wavevectors": 12, "frequency_cm-1": 55, "speed_km_per_s": 5.6, "lifetime_ps": 58, "percent_of_heat": 1.8}, {"branch": 3, "at": "q = (0, 1/21, 1/3)", "equivalent_wavevectors": 6, "frequency_cm-1": 33, "speed_km_per_s": 5.9, "lifetime_ps": 83, "percent_of_heat": 1.7}, {"branch": 2, "at": "q = (1/21, 0, 1/3)", "equivalent_wavevectors": 6, "frequency_cm-1": 20, "speed_km_per_s": 3.5, "lifetime_ps": 220, "percent_of_heat": 1.6}, {"branch": 3, "at": "q = (1/21, 0, 1/3)", "equivalent_wavevectors": 6, "frequency_cm-1": 35, "speed_km_per_s": 6.0, "lifetime_ps": 59, "percent_of_heat": 1.2}, {"branch": 3, "at": "q = (1/21, 1/21, 0)", "equivalent_wavevectors": 6, "frequency_cm-1": 54, "speed_km_per_s": 5.7, "lifetime_ps": 69, "percent_of_heat": 1.1}, {"branch": 3, "at": "q = (1/21, 1/21, 2/3)", "equivalent_wavevectors": 12, "frequency_cm-1": 57, "speed_km_per_s": 5.4, "lifetime_ps": 38, "percent_of_heat": 0.9}], "heat_capacity_weighted_anharmonic_linewidth_percent_of_frequency": 0.79, "cubic_forces_at_classical_thermal_displacements_percent_of_harmonic": 21, "four_phonon_percent_of_heat_carrying_phonons_scattering": 20, "tunnelling_percent_of_conductivity": 0}, "structure": {"cell": {"a": 3.618, "c": 23.206}, "sites": [["Ge", "3a", 0, 0, 0], ["Ge", "3a", 0, 0, 0.1061], ["P", "3a", 0, 0, 0.2881], ["P", "3a", 0, 0, 0.4847]], "relaxed_in": "r²SCAN+rVV10", "starting_structure": "a calculated one from the Alexandria database"}, "ground_state": {"method": "r²SCAN+rVV10", "program": "dft", "energy_above_hull_meV_per_atom": 8, "magnetic_order": "none"}, "notes_on_the_results": {"notes": ["In r²SCAN+rVV10 the crystal has no gap, or one of under 0.1 eV. Heat that electrons carry, which is most of a good metal's, is left out, and so is their scattering of phonons. In our test, InAs, InSb and black phosphorus, whose calculated gaps are under 0.1 eV, came within 13% of their measured conductivities. Cu, TiC and θ-TaN came within 15% of the lattice's part in published calculations that have that scattering, but W was 4 times as high. Al was about 2 to 3.5 times as high as published even without it. TiN, HfN, TaC and NbC, which were checked for their high values, were 4 to 9 times as high as published lattice parts.", "The conductivity would be 36% higher without four-phonon scattering, and 11% lower in the relaxation-time approximation.", "Our own correction for the longest sound waves, which phono3py's mesh samples poorly, gives 5% of the conductivity.", "By the fitted force constants, the lowest optical mode at Γ is 74 cm⁻¹, moving the atoms mostly perpendicular to c, with 71% of its kinetic energy on Ge (36% on Ge1 and 35% on Ge2) and 29% on P (15% on P2 and 14% on P1); and the lowest mode of the waves that double the cell, at q = (0, 0, 3/2), is 26 cm⁻¹, moving the atoms mostly perpendicular to c, with 71% of its kinetic energy on Ge (37% on Ge1 and 34% on Ge2) and 29% on P (15% on P1 and 14% on P2). Under 40 cm⁻¹ the fit can be off by tens of cm⁻¹, and can hide a weak instability. A mode can be low because its atoms are heavy, so these shares needn't show which atom is held most loosely.", "A separate calculation of its harmonic spectrum, by frozen waves, found no imaginary mode at its own wavevectors.", "The remaining notes are on the crystal's structure and ground state.", "The crystal lies 8 meV per atom above another structure of this formula, a measured one (COD 1562070) in space group C2/m.", "The ground state's bands, in r²SCAN+rVV10, touch or overlap only slightly, and that functional can close a real gap."]}, "run_times": {"this_property": ["Drawing of randomly displaced supercells: 1 s on 4 vCPUs (AMD EPYC).", "r²SCAN+rVV10 single point, 154 runs: from 5 s (20 atoms, 36 k-points) to 58 s (32 atoms, 72 k-points) on 16 vCPUs, summing to 43 min.", "phono3py and FourPhonon, phonon Boltzmann transport with three-phonon scattering and randomly sampled four-phonon processes, after a fit of force constants to given forces (4 atoms, 3,969 three-phonon q-points): 5.1 min on 16 vCPUs (Intel Xeon).", "Together these used 13 vCPU-hours."]}}